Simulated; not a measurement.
{"series": "Ions by the loss of thf from MCp(CO)(thf), in the gas", "what_changes": "the central atom, M", "about": "These values are gathered from the members' own records, and the series may have further members that aren't given here. A pair of members is compared in the methods that have both. The methods disagree on it if two put it in opposite orders, each by more than any stated margin, and it's otherwise too close to tell if one is within that margin. Signs are counted likewise. A percentage is null where the mean size is within the margin. Agreement between methods doesn't show that they're right.", "quantities": [{"quantity": "the threshold at 0 K of dissociative ionisation, in eV", "methods_and_checks": ["A threshold is the least energy that an electron has to bring for the parts at rest, with no barrier or resonance calculated, and a negative one means that the step gives out energy. Single points in PySCF, in a triple-zeta basis with diffuse functions (quadruple zeta for CCSD(T)), on ωB97X-D3(BJ) structures, with a shared spin–orbit shift and, unless the value is vertical, zero-point energy. A member may never have been made. Each ion has the lowest form that any start reached. Other isomers weren't searched for, and may lie lower. The check that follows covers only the members that are marked as within it. On 16 measured thresholds of dissociative ionisation (of halomethanes, three hydrides and three carbonyls), ωB97M-V is off by a mean of 0.25 eV (2.1%), which passes the limit of 3% that was set beforehand, as do its trends."], "members": [{"member": "e⁻ + CoCp(CO)(thf) → CoCp(CO)⁺ + THF + 2 e⁻", "note": "The methods disagree on the spin of CoCp(CO)(thf): the singlet is lower in B2GP-PLYP-D3(BJ), by up to 0.58 eV. The relaxed CoCp(CO)(thf) is taken as the triplet in every method. The methods disagree on the spin of CoCp(CO)⁺: the doublet is lower in r²SCAN-D4, by up to 0.11 eV. The relaxed CoCp(CO)⁺ is taken as the quartet in every method. Its own record has more doubts.", "ωB97M-V": 7.69, "PBE0-D3(BJ)": 7.71, "r²SCAN-D4": 8.05, "B2GP-PLYP-D3(BJ)": 7.56}, {"member": "e⁻ + RhCp(CO)(thf) → RhCp(CO)⁺ + THF + 2 e⁻", "ωB97M-V": 7.72, "PBE0-D3(BJ)": 7.72, "r²SCAN-D4": 7.87, "B2GP-PLYP-D3(BJ)": 7.99}, {"member": "e⁻ + IrCp(CO)(thf) → IrCp(CO)⁺ + THF + 2 e⁻", "ωB97M-V": 8.04, "PBE0-D3(BJ)": 8.02, "r²SCAN-D4": 8.14, "B2GP-PLYP-D3(BJ)": 8.28}], "agreement": {"margin": 0.05, "all methods": {"on_each_member's_sign": {"agree": 3, "disagree": 0}, "on_each_pair's_order": {"agree": 2, "disagree": 1}}, "PBE0-D3(BJ) against ωB97M-V": {"on_each_member's_sign": {"agree": 3, "disagree": 0}, "on_each_pair's_order": {"agree": 2, "disagree": 0, "too_close_to_tell": 1}, "mean_difference": 0.0, "mean_absolute_difference_as_percent_of_the_mean_size": 0.2, "mean_absolute_difference_in_changes_between_members_as_percent_of_their_mean_size": 11.4}, "r²SCAN-D4 against ωB97M-V": {"on_each_member's_sign": {"agree": 3, "disagree": 0}, "on_each_pair's_order": {"agree": 2, "disagree": 0, "too_close_to_tell": 1}, "mean_difference": 0.203, "mean_absolute_difference_as_percent_of_the_mean_size": 2.6, "mean_absolute_difference_in_changes_between_members_as_percent_of_their_mean_size": 74.3}, "B2GP-PLYP-D3(BJ) against ωB97M-V": {"on_each_member's_sign": {"agree": 3, "disagree": 0}, "on_each_pair's_order": {"agree": 2, "disagree": 0, "too_close_to_tell": 1}, "mean_difference": 0.127, "mean_absolute_difference_as_percent_of_the_mean_size": 2.7, "mean_absolute_difference_in_changes_between_members_as_percent_of_their_mean_size": 114.3}}}, {"quantity": "the threshold at 0 K of dissociative attachment, with the electron on what remains, in eV", "methods_and_checks": ["A threshold is the least energy that an electron has to bring for the parts at rest, with no barrier or resonance calculated, and a negative one means that the step gives out energy. Single points in PySCF, in a triple-zeta basis with diffuse functions (quadruple zeta for CCSD(T)), on ωB97X-D3(BJ) structures, with a shared spin–orbit shift and, unless the value is vertical, zero-point energy. A member may never have been made. Each ion has the lowest form that any start reached. Other isomers weren't searched for, and may lie lower. Thresholds of attachment aren't checked against measurements."], "members": [{"member": "e⁻ + CoCp(CO)(thf) → CoCp(CO)⁻ + THF", "note": "The methods disagree on the spin of CoCp(CO)(thf): the singlet is lower in B2GP-PLYP-D3(BJ), by up to 0.58 eV. The relaxed CoCp(CO)(thf) is taken as the triplet in every method. In the reference determinant of B2GP-PLYP-D3(BJ), CoCp(CO)(thf) is a mixture of spins (⟨S²⟩ is 2.51, against 2.00 for a pure triplet), which makes B2GP-PLYP-D3(BJ) less sure. Its own record has more doubts.", "ωB97M-V": -0.33, "PBE0-D3(BJ)": -0.38, "r²SCAN-D4": -0.59, "B2GP-PLYP-D3(BJ)": -0.54}, {"member": "e⁻ + RhCp(CO)(thf) → RhCp(CO)⁻ + THF", "ωB97M-V": -0.46, "PBE0-D3(BJ)": -0.55, "r²SCAN-D4": -0.58, "B2GP-PLYP-D3(BJ)": -0.53}, {"member": "e⁻ + IrCp(CO)(thf) → IrCp(CO)⁻ + THF", "ωB97M-V": -0.37, "PBE0-D3(BJ)": -0.47, "r²SCAN-D4": -0.55, "B2GP-PLYP-D3(BJ)": -0.42}], "agreement": {"margin": 0.05, "all methods": {"on_each_member's_sign": {"agree": 3, "disagree": 0}, "on_each_pair's_order": {"agree": 0, "disagree": 1, "too_close_to_tell": 2}}, "PBE0-D3(BJ) against ωB97M-V": {"on_each_member's_sign": {"agree": 3, "disagree": 0}, "on_each_pair's_order": {"agree": 2, "disagree": 0, "too_close_to_tell": 1}, "mean_difference": -0.08, "mean_absolute_difference_as_percent_of_the_mean_size": 20.7, "mean_absolute_difference_in_changes_between_members_as_percent_of_their_mean_size": 38.5}, "r²SCAN-D4 against ωB97M-V": {"on_each_member's_sign": {"agree": 3, "disagree": 0}, "on_each_pair's_order": {"agree": 0, "disagree": 0, "too_close_to_tell": 3}, "mean_difference": -0.187, "mean_absolute_difference_as_percent_of_the_mean_size": 48.3, "mean_absolute_difference_in_changes_between_members_as_percent_of_their_mean_size": 107.7}, "B2GP-PLYP-D3(BJ) against ωB97M-V": {"on_each_member's_sign": {"agree": 3, "disagree": 0}, "on_each_pair's_order": {"agree": 1, "disagree": 0, "too_close_to_tell": 2}, "mean_difference": -0.11, "mean_absolute_difference_as_percent_of_the_mean_size": 28.4, "mean_absolute_difference_in_changes_between_members_as_percent_of_their_mean_size": 123.1}}}]}